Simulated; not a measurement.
{"formula": "Na2FeGeCl6", "space_group": "P1", "property": "relaxed structure and formation energy", "method": {"name": "r²SCAN+U (U = 2.5 eV on Fe)", "program": "dft", "known_error": "On oxides and halides with a U in our tests, it missed measured formation enthalpies by 0.03 eV per atom and volumes by 1% on average. Its competing phases and elements may have used any of our builds. Put on one zero, their energies agreed within 0.13 meV per atom in nine of ten, but about one magnetic run in fifty ended in another state."}, "notes": ["A learned potential took the relaxation's first steps, and DFT finished it. No distortion of lower symmetry was looked for, except any that an order of spins or orbitals brings, so the crystal may be unstable against one.", "The hull is built from a list of measured and predicted phases of these elements, in the same method. Most of those were relaxed by a learned potential and then loosely by DFT, which in a few left the potential's cell as it was.", "The energies of the metals with a U, and of O₂, F₂ and Cl₂, each have a shift that is fitted to measured formation enthalpies.", "A label such as Na1 counts that element's sites, in the structure's order.", "The formation energy is relative to bcc Na, Fe's fitted energy, diamond Ge and Cl₂'s fitted energy.", "Our list of phases has no other structure of this formula, so none was compared.", "Its gap is called direct or indirect in the zone of the magnetic cell, which is twice as large as the crystal's primitive cell and folds its bands.", "In our tests on five chlorides and bromides, the gap in r²SCAN with a U was up to 1.5 eV too narrow.", "r²SCAN+U can choose the wrong magnetic order, or give one to a crystal that really has none.", "With a U, an order of the d orbitals can distort a crystal far more than it really does."], "caution": "Some of these results are doubtful; see the notes after them.", "values": {"formation_energy_eV_per_atom": -1.419, "energy_above_hull_meV_per_atom": 50, "band_gap_eV": 3.04, "gap_is_direct": false, "least_direct_gap_eV": 3.06, "density_g_per_cm3": 2.71, "volume_Å3_per_atom": 23.7, "magnetic_order": "antiferromagnetic", "kind_of_order_is_decided_in_this_method": true, "net_moment_μB_per_formula_unit": 0.0, "dimensions_of_bonding": 3, "is_polar": true, "nearest_neighbours_Å": {"Fe–Cl": 2.41, "Ge–Cl": 2.52, "Na–Cl": 2.72}, "neighbours": {"Na1 and Na2": "6 Cl at 2.72 to 2.89 Å [NaCl₆ octahedron, angles 74 to 107°]", "Fe": "6 Cl at 2.41 to 2.66 Å [FeCl₆ octahedron, uneven bonds, angles 84 to 97°]", "Ge": "6 Cl at 2.52 to 2.85 Å [GeCl₆ octahedron, uneven bonds, angles 83 to 98°]", "Cl1, Cl2, Cl4, Cl5 and Cl6": "1 Fe at 2.41 to 2.66 Å, 2 Na at 2.73 to 2.89 Å and 1 Ge at 2.52 to 2.81 Å", "Cl3": "1 Fe at 2.45 Å, 2 Na at 2.72 and 2.80 Å and 1 Ge at 2.85 Å"}, "shortest_distances_of_other_pairs_Å": {"Na–Ge": 3.63, "Na–Fe": 3.7}, "lowest_mixture_of_other_formulas": [{"formula": "Na6FeCl8", "space_group": "Fm-3m", "share_of_atoms": 0.5, "formation_energy_eV_per_atom": -1.914, "structure_is_from": "the Materials Project"}, {"formula": "GeCl4", "space_group": "P2_1/c", "share_of_atoms": 0.25, "formation_energy_eV_per_atom": -1.079, "structure_is_from": "the Materials Project"}, {"formula": "FeCl2", "space_group": "C2/m", "share_of_atoms": 0.2, "formation_energy_eV_per_atom": -1.209, "structure_is_from": "the Materials Project"}, {"formula": "Ge", "share_of_atoms": 0.05}], "energy_above_that_mixture_meV_per_atom": 50}, "structure": {"cell": {"a": 6.698, "b": 6.762, "c": 7.122, "alpha": 62.04, "beta": 62.84, "gamma": 60.46}, "sites": [["Na", "1a", 0, 0, 0], ["Na", "1a", 0.4965, 0.486, 0.5224], ["Fe", "1a", 0.7898, 0.797, 0.6145], ["Ge", "1a", 0.289, 0.295, 0.1261], ["Cl", "1a", 0.0525, 0.6889, 0.8192], ["Cl", "1a", 0.1669, 0.5665, 0.34], ["Cl", "1a", 0.4331, 0.0529, 0.8227], ["Cl", "1a", 0.5768, 0.9138, 0.3441], ["Cl", "1a", 0.684, 0.4346, 0.8299], ["Cl", "1a", 0.9206, 0.1673, 0.3412]], "relaxed_in": "r²SCAN+U (U = 2.5 eV on Fe)", "before_relaxation": {"source": "a calculated one from the Alexandria database", "space_group": "R3", "cell": {"a": 6.801, "c": 18.065}, "sites": [["Na", "3a", 0, 0, 0], ["Na", "3a", 0, 0, 0.4934], ["Fe", "3a", 0, 0, 0.7018], ["Ge", "3a", 0, 0, 0.2045], ["Cl", "9b", 0.0091, 0.3846, 0.4366], ["Cl", "9b", 0.0601, 0.7066, 0.2771]]}}, "notes_on_the_results": {"notes": ["The crystal's relaxation began in space group R3 with 10 atoms in the primitive cell, and didn't keep that symmetry.", "Through its 6 Cl, Na1 shares a face with 1 Fe, edges with 3 Ge, and corners with 6 Na (Na–Cl–Na 119 to 126°) and 3 Fe. Through its 6 Cl, Na2 shares a face with 1 Ge, edges with 3 Fe, and corners with 6 Na (Na–Cl–Na 119 to 126°) and 3 Ge. Through its 6 Cl, Fe shares a face with 1 Na, edges with 3 Na, and corners with 3 Na and 6 Ge. Through its 6 Cl, Ge shares a face with 1 Na, edges with 3 Na, and corners with 3 Na and 6 Fe.", "Occupations of the d shells' natural orbitals, out of 1 for each spin, with U = 2.5 eV on Fe: Fe, majority 1.00 × 3, 0.99 × 2 and minority 0.99, 0.13, 0.08, 0.03 × 2.", "The electrons with a U may settle in several states, and this is the lowest that a search found in this cell. The orbitals with a U have less symmetry than the starting structure, and the atoms were free to follow."]}, "run_times": {"relaxation_and_ground_state": ["The learned potential PET-OMat, first guess at the structure, which DFT may not use (10 atoms): 8 s on 4 vCPUs (AMD EPYC).", "r²SCAN+U single point, 2 runs (10 atoms, 50 k-points, spin-polarised): 39 s to 8.1 min each on 4 vCPUs (Intel Xeon).", "r²SCAN+U search for the lowest filling of the orbitals, 3 runs (spin-polarised, light settings): from 3.4 min (10 atoms, 12 k-points) to 21 min (20 atoms, 8 k-points) on 4 vCPUs (Intel Xeon), summing to 30 min.", "r²SCAN+U single point, 14 runs: from 13 s (10 atoms, 48 k-points, light settings) to 4.5 min (20 atoms, 12 k-points, spin-polarised, light settings) on 4 vCPUs (Intel Xeon), summing to 26 min.", "r²SCAN+U single point, 8 runs (20 atoms, spin-polarised): from 26 s (24 k-points, light settings) to 7.1 min (108 k-points) on 16 vCPUs (Intel Xeon), summing to 12 min.", "r²SCAN+U relaxation, 5 runs (10 atoms, spin-polarised): from 79 s (48 k-points, 15 steps) to 2.7 min (50 k-points, 13 steps) on 16 vCPUs, summing to 10 min.", "r²SCAN+U single point with band energies, 3 runs (20 atoms, 108 k-points, spin-polarised): from 89 s (bands at 30 k-points) to 2.0 min (bands at 89 k-points) on 16 vCPUs (Intel Xeon), summing to 5.4 min.", "Together these used 12 vCPU-hours."]}}